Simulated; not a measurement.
{"formula": "Rb2CdThS4", "space_group": "P2/m", "property": "refractive index and optical absorption", "method": {"name": "r²SCAN+rVV10 by independent particles, moved to HSE06's gap, without excitons, local fields, phonons or spin–orbit coupling", "program": "dft", "known_error": "In our tests on 54 crystals with direct gaps over 1.2 eV, it missed the refractive index measured below the gap by 3% on average, while Abbe numbers were about a quarter too high, and absorption near the edge was often only half the measured."}, "notes": ["The onsets share the error of HSE06's gap. In our tests on 150 semiconductors to which it gave 1 to 4 eV, HSE06 missed the measured gap by 0.3 eV on average, and was up to about 1 eV too narrow in ionic ones.", "Coordinates of k are in the reciprocal axes of the conventional cell.", "The remaining notes are on the crystal's structure and ground state.", "The gap in r²SCAN+rVV10 is typically 20 to 30% too narrow, by our tests."], "values": {"refractive_index_at_long_wavelengths": 2.22, "electronic_permittivity": 4.92, "refractive_index_at_589_nm": 2.33, "refractive_index_at_589_nm_by_polarisation": {"perpendicular to the ab plane": 2.24, "along a": 2.36, "along b": 2.39}, "birefringence_at_long_wavelengths": 0.116, "birefringence_at_589_nm": 0.149, "abbe_number": 14, "onset_of_direct_absorption_at_1_per_μm_eV": 3.48, "onset_above_band_gap_eV": 0.62, "onset_of_direct_absorption_at_10_per_μm_eV": 3.85, "direct_absorption_at_589_nm_per_μm": 0, "efficiency_of_an_ideal_solar_cell_0.5_μm_thick_by_direct_absorption_percent": 1.4}, "structure": {"cell": {"a": 6.969, "b": 4.147, "c": 8.062, "beta": 108.39}, "sites": [["Rb", "1a", 0, 0, 0], ["Rb", "1e", 0.5, 0.5, 0], ["Cd", "1f", 0, 0.5, 0.5], ["Th", "1g", 0.5, 0, 0.5], ["S", "2m", 0.2286, 0, 0.6901], ["S", "2n", 0.2736, 0.5, 0.2964]], "relaxed_in": "r²SCAN+rVV10", "starting_structure": "a calculated one from the Alexandria database"}, "ground_state": {"method": "r²SCAN+rVV10", "program": "dft", "energy_above_hull_meV_per_atom": 38, "magnetic_order": "none"}, "notes_on_the_results": {"notes": ["Every transition is moved up by 0.47 eV, which makes the least direct gap 3.09 eV, as in HSE06. The band gap in HSE06 is 2.86 eV, and without phonons nothing is absorbed between the two.", "The transition across r²SCAN+rVV10's least direct gap, at the zone-boundary point k = (0.5, 0, −0.5), is forbidden or nearly so: its Kane energy 2|p|²/m is under 0.01 eV. The first transition at that point whose mean Kane energy is 1 eV or more lies 0.91 eV higher.", "Direct absorption that is under 1 per μm, but can still matter in a thick piece, begins at the least direct gap of 3.09 eV.", "Some polarisation reaches 1 per μm at 3.38 eV, and at 3.65 eV all of them do, a spread of 0.27 eV. The first polarisation lies perpendicular to the bc plane and the last at 4° from c, 88° apart.", "Up to 10 eV, the mean ε₂, smoothed by 0.1 eV, has peaks of 6.4 at 5.3 eV and 6.5 at 8.2 eV.", "Sunlight (AM1.5G) offers 2.7 mA/cm² above the band gap of 2.86 eV, of which a film 500 nm thick on a mirror, with no reflection at its front, absorbs 0.6 by direct transitions. With only the radiative loss of a perfect absorber with that gap, a film's efficiency would be 1.4%."]}, "run_times": {"this_property": ["HSE06 single point with band energies (8 atoms, 50 k-points, bands at 9 k-points): 31 s on 16 vCPUs (Intel Xeon).", "r²SCAN+rVV10 single point with independent-particle optics (8 atoms, 80 k-points, 89 bands, k·p interpolation between the k-points): 82 s on 4 vCPUs (Intel Xeon).", "r²SCAN+rVV10 single point with independent-particle optics (8 atoms, 80 k-points, 1 k-point for the optics, 30 empty bands): 32 s on 4 vCPUs (Intel Xeon).", "Together these used 16 vCPU-minutes."]}}